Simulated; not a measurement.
{"formula": "BaSr3Ir", "space_group": "Cmc2_1", "property": "one free layer's structure and bands, and the energy to peel it off the crystal", "method": {"name": "r²SCAN+rVV10", "program": "dft", "known_error": "In our tests its exfoliation energies lay within the wide scatter of measurements for three crystals and 35% under the one measurement for a fourth, and of gapless layers only graphene has been compared, whose work function it put 0.3 eV too low."}, "notes": ["The layer's values leave out spin–orbit coupling.", "The layer was relaxed with about 14 Å of vacuum between its images, keeping its symmetry, and wasn't tested for distortions or unstable vibrations. Its cell is converged to about 0.3% by its stress, with any steps made between relaxations in fixed cells.", "The space group and the ground state are the bulk crystal's, as are the sizes of the errors in the later notes, though their warnings about the method hold for the layer too."], "caution": "Some of these results are doubtful; see the notes after them.", "values": {"exfoliation_energy_meV_per_Å2": 42.7, "exfoliation_energy_meV_per_atom": 259, "layer_band_gap_eV": 0.0, "layer_states_at_fermi_level_per_eV_per_atom": 0.84, "layer_work_function_eV": 2.48, "layer_magnetic_order": "none", "layer_thickness_between_outermost_nuclei_Å": 4.94, "layer_strain_when_freed_percent": {"least": -1.2, "greatest": 2.0}, "layer_spacing_in_the_crystal_Å": 7.51, "shortest_contact_between_layers_Å": 4.42}, "structure": {"free_layer": {"layer_group_in_its_standard_setting": "pm2_1n", "cell": {"a": 7.026, "b": 8.696, "gamma": 90.0}, "columns": ["element", "x", "y", "height_Å"], "atoms": [["Ba", 0.5114, 0.5, -2.469], ["Ba", 0.0114, 0.0, 2.469], ["Sr", 0.4568, 0.0, -2.28], ["Sr", 0.9825, 0.2466, -1.105], ["Sr", 0.9825, 0.7534, -1.105], ["Sr", 0.4825, 0.2534, 1.105], ["Sr", 0.4825, 0.7466, 1.105], ["Sr", 0.9568, 0.5, 2.28], ["Ir", 0.7266, 0.5, -0.11], ["Ir", 0.2266, 0.0, 0.11]], "relaxed_in": "r²SCAN+rVV10"}, "bulk_crystal": {"cell": {"a": 8.526, "b": 15.024, "c": 7.113}, "sites": [["Ba", "4a", 0, 0.0872, 0], ["Sr", "4a", 0, 0.4101, 0.4315], ["Sr", "8b", 0.2462, 0.3248, 0.9637], ["Ir", "4a", 0, 0.244, 0.2102]], "relaxed_in": "r²SCAN+rVV10", "starting_structure": "a calculated one from the Open Quantum Materials Database"}}, "ground_state": {"method": "r²SCAN+rVV10", "program": "dft", "energy_above_hull_meV_per_atom": 14, "magnetic_order": "ferromagnetic", "kind_of_order_is_decided_in_this_method": false}, "notes_on_the_results": {"notes": ["The crystal's moments died in the free layer, and its values are without them. A run can lose moments even where they would lower its energy, so the layer may still be magnetic.", "The shortest contact between the crystal's layers is Ba–Ba, which may be partly a chemical bond, unlike those in the van der Waals crystals of our tests.", "The remaining notes are on the crystal's structure and ground state.", "The magnetic order is undecided, since no order with opposed spins was tried. DFT often gives a metal weak moments that the real one lacks, so this one's may not be real."]}, "run_times": {"this_property": ["r²SCAN+rVV10 single point, 9 runs (10 atoms): from 19 s (56 k-points, cell with vacuum) to 7.3 min (504 k-points, spin-polarised) on 16 vCPUs (AMD EPYC), summing to 35 min.", "r²SCAN+rVV10 relaxation in a fixed cell, 4 runs (10 atoms, 56 k-points, spin-polarised, cell with vacuum): from 1.9 min to 3.5 min (both of those: 4 steps) on 16 vCPUs (AMD EPYC), summing to 10 min.", "r²SCAN+rVV10 single point with band energies (10 atoms, 56 k-points, bands at 66 k-points, cell with vacuum): 50 s on 16 vCPUs (AMD EPYC).", "Together these used 12 vCPU-hours."]}}